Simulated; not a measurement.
{"formula": "C16H20MnN10O4S2", "space_group": "P-1", "property": "relaxed structure and formation energy", "method": {"name": "r²SCAN+rVV10", "program": "dft", "known_error": "On molecular and organic crystals with hydrogen in our tests, none with a Hubbard U, it put 14 formation energies 0.1 eV per atom below their measured enthalpies, and made volumes 5% too small, on average. Its competing phases and elements may have used any of our builds. Put on one zero, their energies agreed within 0.13 meV per atom in nine of ten, but about one magnetic run in fifty ended in another state."}, "notes": ["The hull is built from a list of measured and predicted phases of these elements, in the same method. Most of those were relaxed by a learned potential and then loosely by DFT, which in a few left the potential's cell as it was.", "In our tests the cohesive energies of 22 transition metals missed by 0.4 eV per atom on average, and a compound carries its elements' errors in proportion.", "The formation energy leaves out zero-point energy, which matters with so much hydrogen, and in our tests those of compounds rich in N–H bonds lay 0.06 to 0.19 eV per atom below their measured enthalpies.", "The cohesive energy is relative to free atoms, and not to free molecules.", "An organic compound can lie far above the hull and still keep, since its bonds change only over high barriers.", "The groups are judged by their atoms' distances, and leave out bonds to metals.", "A label such as C1 counts that element's sites, in the structure's order.", "Our list of phases has no other structure of this formula, so none was compared.", "Without a U, the gap in r²SCAN+rVV10 of a compound with moments on an open d shell can be several times too narrow.", "r²SCAN+rVV10 can choose the wrong magnetic order, or give one to a crystal that really has none."], "caution": "Some of these results are doubtful; see the notes after them.", "structure": {"cell": {"a": 6.493, "b": 9.223, "c": 10.156, "alpha": 66.63, "beta": 79.55, "gamma": 73.78}, "sites": [["Mn", "1a", 0, 0, 0], ["C", "2i", 0.0691, 0.2109, 0.3404], ["C", "2i", 0.111, 0.7107, 0.302], ["C", "2i", 0.2, 0.621, 0.4329], ["C", "2i", 0.2738, 0.2808, 0.9251], ["C", "2i", 0.317, 0.8961, 0.245], ["C", "2i", 0.3501, 0.6743, 0.4717], ["C", "2i", 0.4153, 0.8134, 0.3743], ["C", "2i", 0.4215, 0.1249, 0.5979], ["O", "2i", 0.0744, 0.847, 0.6737], ["O", "2i", 0.2464, 0.848, 0.8946], ["N", "2i", 0.1197, 0.3476, 0.2445], ["N", "2i", 0.1653, 0.8483, 0.2099], ["N", "2i", 0.1809, 0.1333, 0.4603], ["N", "2i", 0.1978, 0.1712, 0.9454], ["N", "2i", 0.3306, 0.1983, 0.479], ["H", "2i", -0.0094, 0.674, 0.2687], ["H", "2i", 0.0435, 0.4045, 0.1533], ["H", "2i", 0.1406, 0.0296, 0.5375], ["H", "2i", 0.1526, 0.5102, 0.5039], ["H", "2i", 0.1894, 0.8184, 0.8278], ["H", "2i", 0.2484, 0.3814, 0.2557], ["H", "2i", 0.3417, 0.7515, 0.955], ["H", "2i", 0.3622, 1.0053, 0.1669], ["H", "2i", 0.3798, 0.016, 0.6813], ["H", "2i", 0.4163, 0.6101, 0.5754], ["S", "2i", 0.377, 0.4328, 0.8989]], "relaxed_in": "r²SCAN+rVV10", "before_relaxation": {"source": "a measured one from the Crystallography Open Database", "space_group": "P-1", "cell": {"a": 6.7, "b": 9.329, "c": 10.478, "alpha": 64.77, "beta": 82.71, "gamma": 75.38}, "sites": [["Mn", "1a", 0, 0, 0], ["C", "2i", 0.0749, 0.208, 0.3375], ["C", "2i", 0.1114, 0.716, 0.3076], ["C", "2i", 0.1975, 0.6282, 0.4394], ["C", "2i", 0.2795, 0.2772, 0.9209], ["C", "2i", 0.3208, 0.8951, 0.2461], ["C", "2i", 0.3499, 0.679, 0.4753], ["C", "2i", 0.4157, 0.8138, 0.3759], ["C", "2i", 0.4192, 0.1251, 0.5971], ["O", "2i", 0.065, 0.85, 0.6767], ["O", "2i", 0.2212, 0.85, 0.9044], ["N", "2i", 0.127, 0.3407, 0.2405], ["N", "2i", 0.168, 0.8494, 0.2114], ["N", "2i", 0.1803, 0.1331, 0.4597], ["N", "2i", 0.2002, 0.1731, 0.9389], ["N", "2i", 0.331, 0.1982, 0.478], ["H", "2i", 0.0067, 0.6795, 0.2842], ["H", "2i", 0.0616, 0.3936, 0.1602], ["H", "2i", 0.1522, 0.0434, 0.5267], ["H", "2i", 0.1521, 0.5339, 0.5046], ["H", "2i", 0.1831, 0.8304, 0.8408], ["H", "2i", 0.2272, 0.3762, 0.2562], ["H", "2i", 0.3178, 0.7684, 0.9458], ["H", "2i", 0.3662, 0.988, 0.1781], ["H", "2i", 0.3784, 0.0317, 0.6679], ["H", "2i", 0.4083, 0.6226, 0.5663], ["S", "2i", 0.387, 0.4254, 0.8973]]}}, "values": {"formation_energy_eV_per_atom": -0.238, "energy_above_hull_meV_per_atom": 193, "cohesive_energy_eV_per_atom": 4.75, "band_gap_eV": 1.66, "gap_is_direct": false, "least_direct_gap_eV": 1.69, "density_g_per_cm3": 1.66, "volume_Å3_per_atom": 10.08, "magnetic_order": "ferromagnetic", "kind_of_order_is_decided_in_this_method": false, "net_moment_μB_per_formula_unit": 5.0, "covalent_groups_of_non_metals_per_formula_unit": {"C7H8N4O": 2, "CNS": 2, "H2O": 2}, "dimensions_of_bonding": 0, "is_polar": false, "nearest_neighbours_Å": {"O–H": 0.97, "N–H": 1.01, "C–H": 1.08, "C–N": 1.18, "C–O": 1.25, "C–C": 1.38, "C–S": 1.63, "Mn–N": 2.15}, "neighbours": {"Mn": "4 N (2 at 2.15 and 2 at 2.30 Å) and 2 O at 2.23 Å [MnN₄O₂ octahedron]", "C1": "1 O at 1.25 Å and 2 N at 1.34 and 1.36 Å", "C2, C5 and C8": "1 H at 1.08 to 1.09 Å, 1 N at 1.29 to 1.34 Å and 1 C at 1.39 to 1.45 Å (N–C–C 120 to 123°)", "C3 and C6": "1 H at 1.08 Å and 2 C at 1.38 to 1.40 Å (C–C–C 119°)", "C4": "1 N at 1.18 Å and 1 S at 1.63 Å (N–C–S 179°)", "C7": "3 C (2 at 1.40 and 1 at 1.45 Å)", "O1": "1 C at 1.25 Å", "O2": "2 H at 0.97 and 0.98 Å (108° apart) and 1 Mn at 2.23 Å", "N1": "2 H at 1.01 Å (121° apart) and 1 C at 1.34 Å", "N2": "2 C at 1.34 Å (118° apart) and 1 Mn at 2.30 Å", "N3": "1 H at 1.03 Å, 1 N at 1.35 Å and 1 C at 1.36 Å (N–N–C 120°)", "N4": "1 C at 1.18 Å and 1 Mn at 2.15 Å (C–N–Mn 168°)", "N5": "1 C at 1.29 Å and 1 N at 1.35 Å (C–N–N 117°)", "H1, H4, H8, H9 and H10": "1 C at 1.08 to 1.09 Å", "H2": "1 N at 1.01 Å, facing 1 S at 2.76 Å (N–H···S 132°)", "H3": "1 N at 1.03 Å, facing 1 O at 1.81 Å (N–H···O 179°)", "H5": "1 O at 0.98 Å, facing 1 O at 1.75 Å (O–H···O 158°)", "H6": "1 N at 1.01 Å, facing 1 S at 3.18 Å (N–H···S 147°, beyond van der Waals contact)", "H7": "1 O at 0.97 Å, facing 1 S at 2.38 Å (O–H···S 165°)", "S": "1 C at 1.63 Å"}, "lowest_mixture_of_other_formulas": [{"formula": "NH4CH2O2N", "space_group": "Ibam", "share_of_atoms": 0.415, "formation_energy_eV_per_atom": -0.731, "structure_is_from": "the Materials Project"}, {"formula": "C3H6N6", "space_group": "P2_1/c", "share_of_atoms": 0.252, "formation_energy_eV_per_atom": -0.23}, {"formula": "C", "share_of_atoms": 0.214}, {"formula": "(NH4)2S", "space_group": "Fm-3m", "share_of_atoms": 0.069, "formation_energy_eV_per_atom": -0.377, "structure_is_from": "OQMD"}, {"formula": "MnS2", "space_group": "P-3m1", "share_of_atoms": 0.038, "formation_energy_eV_per_atom": -0.8, "structure_is_by_analogy": true}, {"formula": "MnS", "space_group": "F-43m", "share_of_atoms": 0.013, "formation_energy_eV_per_atom": -1.103, "structure_is_from": "the Materials Project"}], "energy_above_that_mixture_meV_per_atom": 193}, "measured": ["Measured at 173 K: a = 6.700 Å, b = 9.329 Å, c = 10.478 Å, α = 64.77°, β = 82.71° and γ = 75.38° (Zhong et al., Acta Crystallographica E, 2007; COD 2213869). The relaxed volume is 6.8% smaller. In the measured cell, the relaxed fractional coordinates put every atom within 0.24 Å of its measured place."], "notes_on_the_results": {"notes": ["DFT reaches this structure both by itself and after a learned potential has taken the relaxation's first steps. No distortion of lower symmetry was looked for, except any that an order of spins or orbitals brings, so the crystal may be unstable against one.", "Another state ties with parallel spins, which are shown by convention.", "The lowest orders that were compared lie within 1 meV per magnetic atom of each other, so in this method the crystal would order only below about 10 K, if at all, unless other pairs of spins couple more strongly.", "Its volume ends 7% smaller than in the measured structure from which it began. The calculation leaves out thermal and zero-point expansion.", "The strongest bonds, judged by their lengths, form separate MnC₁₆O₄N₁₀H₂₀S₂ groups, and the shortest contact between those is O–H at 1.75 Å. Between atoms other than H it is O–O at 2.68 Å.", "The formation energy is relative to antiferromagnetic δ-Mn (lower in r²SCAN+rVV10 than its usual form), graphite, O₂ molecules, N₂ molecules, H₂ molecules and orthorhombic S₈.", "The MnS in the mixture lies 13 meV per atom below its usual form, which is in space group Fm-3m (COD 9008675).", "The magnetic order is undecided, since the lowest states are too close to rank with confidence.", "The band gap runs from the top of the valence bands at the zone-boundary point k = (0.5, 0, 0.5) in the majority spin to the bottom of the conduction bands at Γ in the other. The least direct gap within one spin lies at the zone-boundary point k = (0, 0, 0.5). Here k is in the reciprocal axes of the conventional cell."]}, "run_times": {"relaxation_and_ground_state": ["The learned potential PET-OMat, first guess at the structure, which DFT may not use (53 atoms): 37 s on 4 vCPUs (AMD EPYC).", "r²SCAN+rVV10 single point, 18 runs (spin-polarised): from 7 s (53 atoms, 12 k-points, light settings) to 84 s (53 atoms, 72 k-points) on 16 vCPUs (AMD EPYC), summing to 5.6 min.", "r²SCAN+rVV10 relaxation, 6 runs (spin-polarised): from 13 s (53 atoms, 12 k-points, 2 steps) to 61 s (53 atoms, 24 k-points, 16 steps) on 16 vCPUs (AMD EPYC), summing to 3.4 min.", "r²SCAN+rVV10 single point with band energies, 2 runs (53 atoms, 72 k-points, spin-polarised): 37 s (bands at 21 k-points) and 67 s (bands at 91 k-points) on 16 vCPUs (AMD EPYC).", "Together these used 2.9 vCPU-hours."]}}